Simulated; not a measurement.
{"property": "capture of carriers at a defect's level", "host": "4H-SiC", "formula": "SiC", "space_group": "P6_3mc", "defect": "Mg on a site of Si next to a vacancy of Si", "symbol": "Mg_Si–v_Si", "level": "(0/-1)", "lies_on": "the quasi-cubic site of Si and the quasi-cubic site of Si", "method": "Every value is calculated by DFT, and not measured, in our plane-wave PAW DFT code. Each is under its method's name: the screened hybrid HSE06; DD-r²SCAN, which is r²SCAN with a share of 1/ε∞ = 0.151 of unscreened exact exchange; the middle-range hybrid HISS; or plain r²SCAN, whose gap is too narrow. The cell has 160 sites, on r²SCAN's lattice, with a shifted 2×2×2 k-mesh and smooth cutoffs centred on 390 eV (HSE06, DD-r²SCAN, HISS and r²SCAN). Each charge's start came from a search of many sites, shapes and spins in r²SCAN and HSE06, on an earlier build. HSE06 relaxed those starts. To find two states that a downhill path joins, one charge's structure is then given the other charge and relaxed. Each method relaxed both states at those spins, and followed each along the line through the minima, with closed shells kept unpolarised. Lower electronic states were searched for at both minima's structures, and not at the other points. The points take a looser SCF tolerance than the default, which moved a test's energy by under 0.2 meV. Where the carrier leaves its orbital on the defect, the difference of the two curves is extended as a straight line. Levels have Kumagai and Oba's correction (Phys. Rev. B 89, 195205), and count from that method's own band edges. The ions beyond the cell are added, as a second vibration that a point charge displaces, to the relaxation energies, Huang–Rhys factors, light, barriers and cross-sections. Cross-sections follow Alkauskas, Yan and Van de Walle (Phys. Rev. B 90, 075202), on each method's anharmonic curves. All take HSE06's electron–phonon coupling with the bands within 26 meV of the edge, uncorrected for the cell's charge, and a point charge's Sommerfeld factor at HSE06's harmonic mean mass. That analysis is by our own code. There is no spin–orbit coupling, dispersion term, vibrational entropy or narrowing of the gap by vibrations.", "lab_check": {"result": "This kind missed most of the marks that were set before it was compared with measurements. Only its levels passed. The figures are HSE06's, mostly for Si, Ge and GaN, and no gate oxide or silicon nitride was checked.", "levels": "Passed in HSE06 and DD-r²SCAN, and missed in the other two. 55 of 57 were found, and missed by 0.13 eV on average (10% of the gap), and by up to 0.67. DD-r²SCAN's missed by 0.13, HISS's by 0.18 and r²SCAN's by 0.28. Differences within a host missed by 0.14 eV, which is 90% of their mean size, though those over 0.2 eV had the right sign in 93% of pairs. The only three in oxides (Ga₂O₃ and ZnO) were all about 0.4 eV too shallow (34 to 71% of their depth). HSE06's gaps of GaN and AlN are 8% too narrow, and the other hybrids' 5 to 16% too wide. Oxides' gaps may be further off.", "relaxation_energies": "Missed. 20 were too large by 0.17 eV on average (53% of the measured mean), as an offset and not a factor, and the other hybrids' were larger still. In GaN about 0.07 eV of that comes from how the measured ones are defined. Changes within a host were good to 28%, and those over 0.1 eV had the right sign in 96% of pairs. Ten phonon energies were 37% too low, largely as they leave out the ions beyond the cell.", "light": "Missed. All 16 energies were too low, by 0.45 eV on average (17%; DD-r²SCAN's missed by 12% and HISS's by 11%) and by up to 1.3 in ZnO, though changes over 0.2 eV within a host all had the right sign. Ten widths in GaN were within 11% on average, but their order was unreliable.", "cross_sections": "Missed badly. 30 of 44 got a value. The 16 that release under three times their relaxation energy were off by a median factor of 10, and by up to 10⁵. The other 14 were off by a median factor of about 6,000, and by up to 10¹⁰ or more, nearly all too low, as were all 7 at attractive centres.", "barriers": "Missed. The cross-sections' own had a value for only 11, which missed by 0.02 eV on average, or as much as their size. Of the 16 classical barriers on the curves, 8 were under 0.1 eV, and the rest were 0.12 to 2.3 eV. So a high barrier or a small cross-section here doesn't show that the real capture is slow."}, "known_error": "A random sample, of 69 levels of 25 defects, was repeated in HSE06 in a cell about twice as large, at one k-point. In gaps over 2 eV the levels moved by 0.3% of the gap on average, the relaxation energies by 1.5% of their mean and the barriers by 5% of theirs. In narrower gaps those were 1.3%, 7% and 27%, the last mostly in a few cases. Cross-sections typically moved under twofold, but at worst by over 10⁵ (in Ge). By the later, fuller set of those repeats, about one in nine distances between the minima, and one in seven Huang–Rhys factors, moved by 10% or more. Searching 26 crossings in all coordinates changed their barriers by about 20% of their mean, and lowered 5 by over 0.1 eV. In a small cell, VASP's HSE06 repeated 172 sums of the two relaxation energies to 0.3% of their mean in the wider gaps, and to 0.5% in the narrower. In one more it ended in another electronic state, and was 55% higher. A barrier that rests on an extended curve is rough. Searching 61 defects again, with three times the random moves, found a lower state at 7 of their 183 stable charges (4%).", "definitions": "Q is the mass-weighted distance along the straight line from the higher charge's minimum (x = 0) to the lower's (x = 1). A charge's relaxation energy is its energy at the other's structure above its own minimum. Its phonon energy is from the cell's curvature along Q about that minimum, and its Huang–Rhys factor counts the phonons in its relaxation. A barrier on the curves is the least classical energy at which the two states meet, with the carrier at its band's edge. Tunnelling or a crossing off the line can make a real activation energy far lower, and a repulsive centre's field adds to it. Marcus's is (released − λ)²/4λ, for the mean relaxation energy λ, where the two are within twofold. A capture is inverted if it releases more than the final charge's relaxation energy. Light's energies are vertical ones, between the level and that band's edge. They're given where they lie in the gap and both charges keep the carrier on the defect, and don't show that it glows. A width is at half height, for a Gaussian. It takes one vibration along the line for all those in the cell, and so is narrower than they would give wherever soft and stiff ones both take part. A cross-section is for direct capture by many phonons alone, into one final structure, and is the coefficient over √(3kT/m), with the density-of-states mass. It leaves out capture through excited or hydrogen-like states, other vibrations, Auger capture and light, so a real one can be far larger. The carrier is taken to be in its band, though many oxides trap holes by themselves. A host's atom between the sites, with an empty site beside it, has sometimes just swung aside by about 1 Å, with its bonds whole. A small v is a vacancy.", "notes_with_values_in_HSE06_unless_they_name_another_method": ["Some of these results are doubtful; see the notes after them."], "band_gap_eV": {"HSE06": 3.14, "DD-r²SCAN": 3.5, "HISS": 3.68, "r²SCAN": 2.61}, "level_above_valence_band_eV": {"HSE06": 1.64, "DD-r²SCAN": 1.84, "HISS": 2.06, "r²SCAN": 1.26}, "distance_between_the_minima_u½Å": {"HSE06": 0.89, "DD-r²SCAN": 0.9, "HISS": 0.91, "r²SCAN": 0.82}, "longest_move_of_an_atom_Å": {"HSE06": 0.11, "DD-r²SCAN": 0.11, "HISS": 0.1, "r²SCAN": 0.1}, "part_of_each_relaxation_energy_from_ions_beyond_the_cell_eV": 0.09, "states": [{"charge": 0, "net_spin_μB": 0, "structure_in_HSE06": "One Mg lies on a 4-fold site of Si, with 4 C at 2.07 to 2.61 Å. A 4-fold site of Si is empty, 2.93 Å from the Mg. Of the host's other atoms, these have drawn together: C–C from 3.08 to 1.39 Å. Of the host's other atoms, these have drawn apart: C–Si from 1.88 to 3.16 Å.", "relaxation_energy_eV": {"HSE06": 0.41, "DD-r²SCAN": 0.44, "HISS": 0.49, "r²SCAN": 0.35}, "phonon_energy_meV": {"HSE06": 58, "DD-r²SCAN": 60, "HISS": 63, "r²SCAN": 57}, "Huang_Rhys_factor": {"HSE06": 6.2, "DD-r²SCAN": 6.5, "HISS": 7.0, "r²SCAN": 5.3}}, {"charge": -1, "net_spin_μB": 1, "structure_in_HSE06": "One Mg lies on a 4-fold site of Si, with 4 C at 2.08 to 2.60 Å. A 4-fold site of Si is empty, 2.89 Å from the Mg. Of the host's other atoms, these have drawn together: C–C from 3.08 to 1.38 Å. Of the host's other atoms, these have drawn apart: C–Si from 1.88 to 3.18 Å.", "relaxation_energy_eV": {"HSE06": 0.36, "HISS": 0.46, "r²SCAN": 0.31}, "phonon_energy_meV": {"HSE06": 56, "DD-r²SCAN": 59, "HISS": 63, "r²SCAN": 54}, "Huang_Rhys_factor": {"HSE06": 5.5, "DD-r²SCAN": 5.9, "HISS": 6.7, "r²SCAN": 4.8}}], "electron_capture": {"reaction": "Mg_Si–v_Si(0) + e⁻ → Mg_Si–v_Si(-1)", "centre": "neutral", "energy_released_eV": {"HSE06": 1.5, "DD-r²SCAN": 1.66, "HISS": 1.62, "r²SCAN": 1.35}, "barrier_rests_on_an_extended_curve_in": "HSE06, DD-r²SCAN, HISS and r²SCAN", "barrier_on_the_curves_eV": {"HSE06": "0.6 to 1.0, by whether the extension is straight or follows the carrier's eigenvalue", "r²SCAN": "0.7 to 1.0, by whether the extension is straight or follows the carrier's eigenvalue, whose 0.7 is usually the nearer"}, "Marcus's_barrier_eV": {"HSE06": 0.81, "DD-r²SCAN": 0.93, "HISS": 0.69, "r²SCAN": 0.79}, "emitted_light_eV": {"HSE06": 1.14, "DD-r²SCAN": 1.27, "HISS": 1.15, "r²SCAN": 1.04}, "its_width_at_0_K_eV": {"HISS": 0.42, "r²SCAN": 0.34}, "absorbed_light_that_frees_the_carrier_eV": {"HSE06": 1.91, "DD-r²SCAN": 2.1, "HISS": 2.1, "r²SCAN": 1.7}, "direct_multiphonon_cross_section_at_300_K_cm²": {"DD-r²SCAN": 2.7e-21, "HISS": 3.3e-20}, "its_range_among_the_hybrids_in_decades": 1.1, "in_HSE06": {"coupling_eV_per_u½Å": 0.028, "coupling_taken_at": "Mg_Si–v_Si(-1)", "Sommerfeld_factor_at_300_K": 1.0}}, "hole_capture": {"reaction": "Mg_Si–v_Si(-1) + h⁺ → Mg_Si–v_Si(0)", "centre": "attractive", "energy_released_eV": {"HSE06": 1.64, "DD-r²SCAN": 1.84, "HISS": 2.06, "r²SCAN": 1.26}, "barrier_rests_on_an_extended_curve_in": "HSE06, DD-r²SCAN, HISS and r²SCAN", "Marcus's_barrier_eV": {"HSE06": 1.03, "DD-r²SCAN": 1.23, "HISS": 1.33, "r²SCAN": 0.66}, "emitted_light_eV": {"HSE06": 1.23, "DD-r²SCAN": 1.4, "HISS": 1.58, "r²SCAN": 0.91}, "its_width_at_0_K_eV": {"HSE06": 0.4, "DD-r²SCAN": 0.42, "HISS": 0.45, "r²SCAN": 0.38}, "absorbed_light_that_frees_the_carrier_eV": {"HSE06": 2.0, "DD-r²SCAN": 2.23, "HISS": 2.53, "r²SCAN": 1.57}, "doubts_on_the_cross_section": "In HSE06 the capture releases over three times its relaxation energy, where one vibration gives far too little, and other routes usually take over. An attractive centre often captures much faster through its hydrogen-like states.", "direct_multiphonon_cross_section_at_300_K_cm²": {"HSE06": 3.1e-21, "DD-r²SCAN": 3e-22, "HISS": 4.9e-23, "r²SCAN": 1.7e-19}, "its_range_among_the_hybrids_in_decades": 1.8, "in_HSE06": {"coupling_eV_per_u½Å": 0.0083, "coupling_taken_at": "Mg_Si–v_Si(-1)", "Sommerfeld_factor_at_300_K": 13.0, "coefficient_at_300_K_cm³_per_s": 2.9e-14, "cross_section_cm²": {"150 K": 2.7e-21, "450 K": 7e-21}, "its_activation_energy_near_300_K_eV": 0.03}}, "agreement_between_methods": {"the_level_lies": {"in the gap's upper half": "HSE06, DD-r²SCAN and HISS", "in the gap's lower half": "r²SCAN"}, "the_lower_barrier_on_the_curves_is": {"the electron's": "DD-r²SCAN and HISS"}, "the_electron's_capture_is": {"inverted": "HSE06, DD-r²SCAN, HISS and r²SCAN"}, "the_hole's_capture_is": {"inverted": "HSE06, DD-r²SCAN, HISS and r²SCAN"}, "range_of_λ_among_the_hybrids_as_percent_of_its_mean": 22}, "atoms_in_HSE06": {"orbital_that_takes_the_carrier": "By Löwdin's projections at x = 0.5 and one k-point, which can make like atoms differ, it has 69% on C7 (mostly p), and 5% on the half of the atoms that is furthest from the defect.", "bonds_and_near_distances_that_change_most_Å_from_0_to_-1": ["C7–C5 3.461 → 3.362", "C7–C1 3.282 → 3.216", "C7–C2 3.286 → 3.224", "Si2–C7 1.834 → 1.788", "Si1–C7 1.855 → 1.811", "C7–Si3 1.847 → 1.805", "Si2–C8 1.894 → 1.919", "Mg1–C6 2.121 → 2.146", "C9–Si3 1.882 → 1.906"], "shortest_distances_between_a_vacancy's_neighbours_Å": ["C–C 1.39 → 1.38 (3.08 in the perfect crystal)", "C–C 3.28 → 3.22 (3.08 in the perfect crystal)", "C–C 3.29 → 3.22 (3.08 in the perfect crystal)", "C–C 3.26 → 3.27 (3.08 in the perfect crystal)", "C–C 3.26 → 3.27 (3.08 in the perfect crystal)", "C–C 3.46 → 3.36 (3.08 in the perfect crystal)"], "columns": "atom | place at x = 0, in Å from the defect's middle | move to x = 1, in Å | moments at x = 0 and 1, in μB | Bader charges likewise", "nearest_atoms": ["Mg1 | 0.72 -1.28 -0.03 | -0.02 0.04 0.02 | 0.00 0.00 | 1.64 1.65", "C1 | -2.08 1.25 -0.82 | -0.01 -0.01 -0.03 | 0.00 0.01 | -1.37 -1.37", "C2 | -1.38 0.06 -0.82 | -0.02 -0.01 -0.03 | 0.00 0.01 | -1.47 -1.48", "C3 | 2.49 -0.40 -0.66 | 0.00 0.00 0.00 | 0.00 0.00 | -2.89 -2.89", "C4 | 0.79 -1.37 2.06 | 0.00 0.01 0.01 | 0.00 0.00 | -2.88 -2.88", "C5 | 1.00 2.27 -0.68 | -0.01 -0.01 0.00 | 0.57 0.54 | -2.24 -2.29", "C6 | 0.80 -3.31 -0.66 | 0.00 0.01 0.01 | 0.00 0.00 | -2.86 -2.86", "C7 | -0.71 1.28 2.16 | 0.01 0.00 -0.11 | -0.56 0.08 | -2.26 -2.73", "Si1 | 0.84 0.37 2.59 | -0.05 0.04 -0.01 | -0.05 0.01 | 2.88 2.88", "Si2 | -0.70 3.07 2.57 | 0.01 -0.07 -0.02 | -0.05 0.01 | 2.88 2.87", "Si3 | -2.27 0.38 2.58 | 0.07 0.04 -0.02 | -0.05 0.01 | 2.87 2.86", "C8 | -2.25 3.93 1.93 | 0.00 0.00 0.01 | 0.00 0.00 | -2.85 -2.85", "C9 | -3.79 1.26 1.92 | 0.01 0.00 0.00 | 0.00 0.00 | -2.86 -2.86", "C10 | -0.72 3.07 4.47 | 0.00 0.01 0.00 | -0.04 0.00 | -2.84 -2.87", "C11 | 0.83 0.41 4.49 | 0.01 -0.01 0.00 | -0.04 0.00 | -2.85 -2.88"]}, "curves_in_HSE06": {"columns": "x | Q in u½Å | the cell's energy in eV above its own minimum, of Mg_Si–v_Si(0) | of Mg_Si–v_Si(-1). Brackets mark a point that the curve leaves out, as one charge's electrons are changing their state there or before it, and a dash one that wasn't obtained.", "points": ["-2.87 | -2.56 | 2.586 | (3.408)", "-2.09 | -1.86 | 1.393 | (2.114)", "-1.36 | -1.21 | 0.597 | (1.212)", "-0.66 | -0.59 | 0.140 | (0.625)", "0.00 | 0.00 | 0.000 | (0.269)", "0.25 | 0.22 | 0.020 | 0.159", "0.50 | 0.45 | 0.081 | 0.073", "0.75 | 0.67 | 0.181 | 0.019", "1.00 | 0.89 | 0.320 | 0.000", "1.69 | 1.51 | 0.899 | 0.147", "2.39 | 2.13 | (1.714) | 0.604", "3.10 | 2.77 | – | 1.399", "3.86 | 3.45 | – | 2.595"]}, "host_crystal": {"primitive_cell_Å": ["3.0779 0.0000 0.0000", "-1.5390 2.6655 0.0000", "0.0000 0.0000 10.0772"], "supercell_matrix": [[0, 4, 0], [2, -1, -1], [-5, -2, 0]], "nearest_image_Å": 12.3, "means_over_directions_in_r²SCAN": {"optical_permittivity": 6.64, "static_permittivity": 10.0, "mean_longitudinal_optical_phonon_meV": 121}, "masses_of_one_band_and_valley_in_HSE06": {"electron": {"density_of_states": 0.35, "harmonic_mean": 0.34}, "hole": {"density_of_states": 1.6, "harmonic_mean": 0.68}}}, "notes_on_the_results": {"notes_with_values_in_HSE06_unless_they_name_another_method": ["The search for starts, in HSE06 or r²SCAN, met a state well under its own lowest Mg_Si–v_Si(0), at this charge or another, in which the host had rearranged further or another defect had formed. That state wasn't taken as a start.", "In the search for starts Mg_Si–v_Si(0) had another spin within 0.1 eV, so its spin is undecided.", "Mg_Si–v_Si(0) has opposed moments, and may be a broken-symmetry stand-in for its true spin state.", "This Mg_Si–v_Si(-1) lies 0.12 eV above the lowest that was found at that charge, and so is metastable. The level between the two charges' lowest states is at 1.53 eV from the valence band's edge.", "The search for starts, in HSE06 or r²SCAN, met a state well under its own lowest Mg_Si–v_Si(-1), at this charge or another, in which the host had rearranged further or another defect had formed. That state wasn't taken as a start.", "In HSE06, DD-r²SCAN, HISS and r²SCAN Mg_Si–v_Si(-1) changes its electronic state on the way to the conduction band, probably as its remaining hole hops to the carrier's atom. Its curve is extended from before that change."]}, "run_times": ["HSE06 relaxation and search for lower electronic states in our DFT code, 4 runs (159 atoms): 24 to 42 s each on one H100.", "HSE06 in our DFT code: both charges' relaxations, the points of both curves, and the searches for lower electronic states (159 atoms): 189 s on one H100.", "HSE06 relaxation of the perfect supercell, and band edges in the primitive cell, in our DFT code (160 atoms): 12 s on one H200.", "HSE06 electron–phonon couplings with the band edges in our DFT code (159 atoms): 133 s on one H100.", "DD-r²SCAN in our DFT code: both charges' relaxations, the points of both curves, and the searches for lower electronic states (159 atoms): 298 s on one H100.", "DD-r²SCAN relaxation of the perfect supercell, and band edges in the primitive cell, in our DFT code (160 atoms): 15 s on one H100.", "HISS in our DFT code: both charges' relaxations, the points of both curves, and the searches for lower electronic states (159 atoms): 248 s on one H100.", "HISS relaxation of the perfect supercell, and band edges in the primitive cell, in our DFT code (160 atoms): 33 s on one H200.", "r²SCAN in our DFT code: both charges' relaxations, the points of both curves, and the searches for lower electronic states (159 atoms): 1,103 s on 32 vCPUs (AMD EPYC 9755).", "r²SCAN relaxation of the perfect supercell, and band edges in the primitive cell, in our DFT code (160 atoms): 17 s on 32 vCPUs (AMD EPYC)."]}